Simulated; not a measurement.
{"formula": "Sr5TaN5", "space_group": "Pbcm", "property": "band gap under pressure", "method": {"name": "r²SCAN, from cells of slightly less and more volume with the shape and atoms relaxed, at 0 K", "program": "dft", "known_error": "In our tests of r²SCAN on nine mostly stiff crystals without moments, the gap's dE/d ln V was on average 1.0 eV from the measured one and its dE/dP 7 meV per GPa, though a soft crystal's error per GPa can be many times that."}, "notes": ["The slopes leave out spin–orbit coupling, which can change them.", "The remaining notes are on the crystal's structure and ground state.", "The gap in r²SCAN is typically 20 to 30% too narrow, by our tests."], "caution": "Some of these results are doubtful; see the notes after them.", "values": {"gap_slope_with_pressure_meV_per_GPa": 10.8, "gap_slope_with_log_volume_eV": -0.86, "least_direct_gap_slope_with_log_volume_eV": -0.96, "hydrostatic_bulk_modulus_GPa": 79.7}, "structure": {"cell": {"a": 6.455, "b": 17.897, "c": 7.287}, "sites": [["Sr", "4c", 0.0408, 0.25, 0], ["Sr", "4d", 0.1864, 0.0802, 0.25], ["Sr", "4d", 0.4955, 0.7346, 0.25], ["Sr", "8e", 0.2902, 0.5751, 0.0066], ["Ta", "4d", 0.2791, 0.4068, 0.25], ["N", "4d", 0.0021, 0.9484, 0.25], ["N", "4d", 0.1427, 0.676, 0.25], ["N", "4d", 0.4751, 0.4889, 0.25], ["N", "8e", 0.3517, 0.1539, 0.5321]], "relaxed_in": "r²SCAN", "starting_structure": "a guess, made by putting other elements into another crystal's structure, and relaxing or resizing it with learned potentials"}, "ground_state": {"method": "r²SCAN", "program": "dft", "energy_above_hull_meV_per_atom": 0, "band_gap_eV": 1.51, "band_gap_with_spin_orbit_eV": 1.51, "magnetic_order": "none"}, "notes_on_the_results": {"notes": ["With 2% less and more volume (steps of 0.02 in ln V), and the shape and atoms relaxed, the pressure changes by +1.67 and −1.51 GPa, which is a bulk modulus of 79.7 GPa. Each 1% of volume changes a by 0.35%, b by 0.33% and c by 0.33%.", "The r²SCAN gap changes by +17 meV when squeezed and by −17 meV when stretched, so dE/d ln V is −0.86 eV and dE/dP is 10.8 meV per GPa.", "The least direct gap changes by +18 meV when squeezed and by −20 meV when stretched, so its dE/d ln V is −0.96 eV and its dE/dP is 12.0 meV per GPa.", "A slope of under 1 eV in the volume is within the method's error, so even its sign is unsure."]}, "run_times": {"this_property": ["r²SCAN relaxation in a fixed cell, 6 runs (44 atoms, 60 k-points): from 35 s (4 steps) to 1.9 min (5 steps) on 16 vCPUs, summing to 6.5 min.", "r²SCAN single point with band energies, 3 runs (44 atoms, 12 k-points, bands at 32 k-points): 18 to 21 s each on 16 vCPUs (AMD EPYC), summing to 59 s.", "Together these used 2.0 vCPU-hours."]}}